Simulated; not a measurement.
{"formula": "SmMo2SbO9", "space_group": "C2/c", "property": "orbital make-up of the electronic states", "method": {"name": "r²SCAN, with Löwdin's projections of the states", "program": "our DFT code", "known_error": "In our tests on 61 crystals, our DFT code and VASP agreed within 0.05 eV on a centre and 1 point on a share nine times in ten, but another choice of orbitals often changes a share by 10 to 60% of itself, and typically moves a centre by 0.1 eV, or by 0.3 for an early metal's d and 0.7 for a metal's p."}, "notes": ["Our DFT code projects the states on free atoms' orbitals, made orthogonal by Löwdin's method, and our own script averages over energy, so counts and shares are approximate.", "A shell's centre is the mean energy of the middle 80% of its filled states, over all its element's atoms, and its marks are the means around their 10% and 90% points. Its count includes its share of the bonds, so a formally empty shell has one too.", "What a shell has below the lowest energy that is counted, as in the 2s bands of N, O and F, is left out, so its count can be short.", "Energies are from the valence-band top, and states are counted down to −12 eV, or −17 for Sb 5s. A shell may have gaps between its marks, so its centre is a mean and needn't be a level. Weight in a distant band can pull a mark far out, and the centre too.", "The shares of the highest filled and the lowest empty state are means over any states that are degenerate with them. Those within 0.3 eV can differ, since a flatter band nearby can outweigh that state.", "The rest of the states lies in shells that aren't named, such as most elements' outer s, or in no orbital, as between the atoms. Most metals' empty p shells aren't projected on, so their neighbours' counts and shares take in part of that weight.", "The d shell of Sm is wide enough to take in part of the neighbours' states, so its weight in the filled states can be too high.", "These states are calculated without spin–orbit coupling, which would split Sb 5p.", "The remaining notes are on the crystal's structure and ground state.", "Sm is calculated as trivalent, with its 4f electrons held in the core, so their moment and levels are left out. Its PAW file is pslibrary's, regenerated with an added f projector that was set by agreement with VASP.", "Sm's empty 4f level may really lie below the conduction band, and narrow the gap.", "The gap in r²SCAN is usually too narrow, unless a real 4f level lies inside it.", "The ground state's values with spin–orbit coupling are our DFT code's without it, plus the changes that VASP finds in r²SCAN, since our DFT code can't add it with our PAW files that hold 4f electrons in the core."], "structure": {"cell": {"a": 13.029, "b": 14.312, "c": 10.843, "beta": 123.77}, "sites": [["Sm", "4e", 0, 0.1249, 0.25], ["Sm", "4e", 0, 0.6729, 0.25], ["Mo", "8f", 0.1541, 0.1058, 0.0274], ["Mo", "8f", 0.247, 0.1877, 0.6969], ["Sb", "8f", 0.1347, 0.4843, 0.536], ["O", "8f", 0.0183, 0.4426, 0.6001], ["O", "8f", 0.0798, 0.0159, 0.9001], ["O", "8f", 0.0846, 0.2122, 0.9385], ["O", "8f", 0.1208, 0.262, 0.277], ["O", "8f", 0.1385, 0.0869, 0.1771], ["O", "8f", 0.1411, 0.1632, 0.5094], ["O", "8f", 0.18, 0.2672, 0.7556], ["O", "8f", 0.189, 0.4084, 0.9254], ["O", "8f", 0.2089, 0.4211, 0.1985]], "relaxed_in": "r²SCAN", "starting_structure": "a calculated one from the Materials Project"}, "values": {"filled_shells": {"Sm 5d": {"electrons_per_atom": 1.1, "centre_eV": -3.39, "lower_mark_eV": -5.0, "upper_mark_eV": -1.6}, "Mo 4d": {"electrons_per_atom": 3.4, "centre_eV": -4.24, "lower_mark_eV": -5.1, "upper_mark_eV": -3.0}, "Sb 5s": {"electrons_per_atom": 1.5, "centre_eV": -5.63, "lower_mark_eV": -8.6, "upper_mark_eV": -0.3}, "Sb 5p": {"electrons_per_atom": 1.5, "centre_eV": -3.11, "lower_mark_eV": -5.3, "upper_mark_eV": -0.2}, "O 2p": {"electrons_per_atom": 4.8, "centre_eV": -2.57, "lower_mark_eV": -4.8, "upper_mark_eV": -0.9}}, "shares_within_0.3_eV_of_the_valence_band_top_percent": {"O 2p": 53, "Sb 5p": 22, "Sb 5s": 19, "Mo 4d": 2, "Sm 5d": 1, "the rest": 3}, "shares_within_0.3_eV_of_the_conduction_band_bottom_percent": {"Mo 4d": 52, "O 2p": 29, "Sm 5d": 7, "Sb 5p": 6, "the rest": 6}, "shares_of_the_highest_filled_state_percent": {"O 2p": 55, "Sb 5p": 22, "Sb 5s": 18, "Mo 4d": 2, "the rest": 3}, "shares_of_the_lowest_empty_state_percent": {"Mo 4d": 52, "O 2p": 24, "Sm 5d": 9, "Sb 5p": 9, "the rest": 7}}, "ground_state": {"method": "r²SCAN", "program": "our DFT code", "energy_above_hull_meV_per_atom": 0, "magnetic_order_without_4f_moments": "none"}, "run_times": {"this_property": ["Our DFT code, r²SCAN single point with density of states (52 atoms, 3×3×3 k-mesh, 294-point k-mesh for the density of states): 4.0 min on 16 vCPUs (AMD EPYC)."]}}